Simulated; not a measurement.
{"film": "amorphous In–Ga oxide (In:Ga = 3:1)", "defect": "two H in an oxygen vacancy", "method": "Plane-wave PAW DFT in VASP 6.6.1, with the potentials In_d, Ga_d_GW, Zn, O and H, at 450 eV, in a periodic amorphous cell of about 72 metal atoms, made self-consistent at the one k-point (¼, ¼, ¼). Each run begins with a rough one in PBEsol, which in a charged cell gives a BRMIX warning, as it starts from neutral atoms. Every run is a single point at a structure that r²SCAN relaxed in our DFT code, in a cell that a learned potential had quenched. A defect's structure is a minimum from a search about one site. It needn't be the lowest there, nor its charge the stable one. The cell has one defect for about 100 O, and a uniform background cancels any charge. Its O are matched to the perfect film's by the least movement, which also names any vacant site, and a distance from the defect is from the nearest of that site and its H. r²SCAN and LAK are meta-GGAs, and HSE06 is a screened hybrid. A quadrupole coupling, as NMR sees it, is C_Q = eQV_zz/h, where V_zz is the largest principal value in size of the electric field gradient at the nucleus, with the atoms at rest and no spin. η is that tensor's asymmetry, from 0 to 1, and near 1 the sign of C_Q means little. Q is 2.85783 for ²H, −25.58 for ¹⁷O, 772 for ¹¹⁵In, 107 for ⁷¹Ga and 122 for ⁶⁷Zn, in mb (Pyykkö, Mol. Phys. 116, 1328, 2018), the last good to 8%. The cores are frozen, so their polarisation is left out. The atoms described are any H, any hydroxyl's O, the nearest metal to any H on metal and, where electrons are trapped, the nearby metal or pair of metals whose spheres gain most s electrons in r²SCAN. Beside an H, those must also match the metals that hold the electrons in our DFT code. If that leaves no O or no metal, the most changed one is added, which is that within 4 Å whose 1s level the defect moves most, up or down. In, Ga and Zn count as bonded to O within 2.65, 2.35 and 2.5 Å, and to H within 2.45, 2.2 and 2.25, and H to O within 1.3.", "film's_making": "The film is modelled by 8 cubic, periodic and stoichiometric cells of 180 atoms, with no surface and no hydrogen of their own. A learned potential cooled each from a melt, at 10 K/ps from 1,900 to 700 K, at no pressure. r²SCAN relaxed the cells to zero pressure, though a cube keeps a shear stress of about 1 GPa, and aged them: it put a vacancy (neutral, and +2) or a proton at each O, or a hydride beside each metal atom, relaxed, undid that and relaxed again, and kept any form that was over 0.04 eV lower with no O–O or metal–metal bond. A wider search can still find lower ones. A sputtered or ALD film isn't made so, and its structure may differ.", "known_errors": "Against PySCF's r²SCAN with all electrons in 11 small molecules, the gradients at In, Ga and Zn were on average 10 to 12% too small with the usual potentials, and 2 to 4% with semicore ones, which free the next s and p shells. With either they were about 4% too small at O, and 3% too large at H. In four cells of amorphous InGaZnO₄, semicore potentials raised In's by 10%, Ga's by 9% and Zn's by 4%. No value here is corrected for that. In five defects' cells with the usual potentials, a cutoff of 600 eV or four k-points moved an element's in r²SCAN by under 1% on average. No larger cell was tried, and no second code has repeated a film.", "lab_check": "Against seven measured couplings of Zn, Ga and O in crystalline oxides and hydroxides, r²SCAN's median miss was 20%, which misses our bar of 15%, LAK's 20% and HSE06's 18%. r²SCAN's were 20 to 26% too small at three Ga, 43% at the one Zn, and up to 17% too large at three O. With semicore potentials, which we tried afterwards, its median miss was 18%. We found none at In or H, or in a film.", "series": "Quadrupole couplings: pairs of H in oxygen vacancies in amorphous In–Ga oxide (In:Ga = 3:1)", "cell": {"name": "cell 8, site 91", "atoms_with_no_defect": "In54 Ga18 O108", "side_Å": 13.25, "film's_density_g/cm³": 6.51}, "charge": "0", "hydrogen_is": "two H on metals", "metals_about_the_vacant_site_in_the_perfect_film": "In3Ga", "atoms_within_4_Å_of_the_defect_or_described_below,_by_their_numbers_in_this_cell,_xyz_in_Å": "the vacant site: -0.74 0.17 -0.16; H 179: 0.00 0.00 0.00; H 180: -1.79 0.64 -0.86; Ga 62: 0.20 -1.39 0.87; In 17: 0.96 1.53 -0.10; In 29: -1.17 -0.43 -2.23; In 44: -2.55 1.28 0.83; O 87: -0.65 2.20 1.19; O 99: 2.02 -1.34 0.29; O 104: -0.75 -2.24 -0.73; O 144: -3.94 -0.24 0.01; O 167: 0.01 -0.43 2.54; O 80: 0.73 0.46 -2.47; O 139: -2.06 1.19 -3.41; O 134: -3.84 2.61 -0.26; O 177: 2.16 1.26 1.79; O 171: -2.93 -1.51 -3.03; O 147: 2.84 1.30 -1.09; O 155: -2.83 -0.26 2.46; In 27: -4.30 -1.53 -1.52; In 19: 0.29 1.58 2.98; In 16: 2.63 -0.64 -2.09; O 131: -0.47 -2.83 1.89; In 26: -1.34 3.09 -3.39; O 172: -5.00 0.41 -2.46; O 166: 0.99 3.31 -1.12; Ga 61: -5.27 1.87 -1.34; O 176: -1.55 4.31 -1.71; In 6: -3.77 0.21 -4.15; In 20: 3.22 -0.68 2.07; O 108: -0.45 -2.08 -3.41", "nuclei": [{"nucleus": "²H of atom 179", "is": "an H on metal", "neighbours_(and_how_many_O_each_metal_has)": "Ga at 1.65 Å (4 O), In at 1.81 Å (5 O); nearest O at 2.44 and 2.47 Å; H at 2.08 Å", "C_Q_MHz": {"r²SCAN": 0.081, "LAK": 0.084, "HSE06": 0.084}, "η": {"r²SCAN": 0.31, "LAK": 0.31, "HSE06": 0.3}}, {"nucleus": "²H of atom 180", "is": "an H on metal", "neighbours_(and_how_many_O_each_metal_has)": "In at 1.85 Å (5 O), In at 1.95 Å (5 O); nearest O at 2.49 and 2.63 Å; H at 2.08 Å", "C_Q_MHz": {"r²SCAN": 0.071, "LAK": 0.073, "HSE06": 0.073}, "η": {"r²SCAN": 0.03, "LAK": 0.04, "HSE06": 0.03}}, {"nucleus": "¹⁷O of atom 139", "is": "the most changed O within 4 Å", "neighbours_(and_how_many_O_each_metal_has)": "In at 2.03 Å (4 O), In at 2.10 Å (6 O), In at 2.20 Å (5 O)", "from_the_defect_Å": 2.63, "in_the_perfect_film": "In at 2.05 Å (4 O), In at 2.14 Å (6 O), In at 2.18 Å (6 O)", "moved_from_there_Å": 0.34, "in_the_perfect_film_in_r²SCAN": {"C_Q_MHz": 5.4, "η": 0.43}, "C_Q_MHz": {"r²SCAN": 5.6, "LAK": 5.13, "HSE06": 5.89}, "η": {"r²SCAN": 0.58, "LAK": 0.59, "HSE06": 0.6}}, {"nucleus": "⁷¹Ga of atom 62", "is": "the nearest metal to an H on metal", "neighbours": "O at 1.89, 1.91, 1.94 and 2.05 Å; H at 1.65 Å; nearest metal In at 3.15 Å", "from_the_defect_Å": 1.65, "in_the_perfect_film": "O at 1.90, 1.91, 1.93, 1.96 and 2.07 Å; nearest metal In at 3.12 Å", "moved_from_there_Å": 0.21, "in_the_perfect_film_in_r²SCAN": {"C_Q_MHz": -12.6, "η": 0.62}, "C_Q_MHz": {"r²SCAN": -17.8, "LAK": -18.2, "HSE06": -18.2}, "η": {"r²SCAN": 0.79, "LAK": 0.77, "HSE06": 0.81}}, {"nucleus": "¹¹⁵In of atom 29", "is": "the nearest metal to an H on metal", "neighbours": "O at 2.11, 2.14, 2.20, 2.21 and 2.39 Å; H at 1.85 Å; nearest metal Ga at 3.23 Å", "from_the_defect_Å": 1.85, "in_the_perfect_film": "O at 2.12, 2.14, 2.16, 2.18, 2.21 and 2.37 Å; nearest metal Ga at 3.22 Å", "moved_from_there_Å": 0.14, "in_the_perfect_film_in_r²SCAN": {"C_Q_MHz": -134, "η": 0.6}, "C_Q_MHz": {"r²SCAN": 198, "LAK": 197, "HSE06": 201}, "η": {"r²SCAN": 0.77, "LAK": 0.78, "HSE06": 0.77}}], "other_atoms_within_4_Å": {"columns": "the atom (and its neighbours), its distance from the defect in Å, C_Q in MHz in the perfect film in r²SCAN, the same here in r²SCAN, LAK and HSE06, and η here in r²SCAN", "rows": ["In 17 (5 O and 1 H, was 5 O) 1.81 -200 276 274 290 0.80", "In 44 (5 O and 1 H, was 6 O) 1.95 106 92 91 96 0.43", "O 87 (In3) 2.44 1.98 3.57 3.30 3.73 0.57", "O 99 (In3Ga) 2.44 -1.92 2.03 1.99 2.07 0.62", "O 104 (In2Ga2) 2.47 -3.34 -3.33 -3.18 -3.39 0.57", "O 144 (In3) 2.49 4.97 4.50 4.10 4.83 0.81", "O 167 (In2Ga) 2.58 4.86 4.84 4.49 5.11 0.81", "O 80 (In3Ga, was In2Ga) 2.61 3.29 3.23 3.05 3.38 0.70", "O 134 (In3Ga) 2.91 1.90 1.44 1.35 1.47 0.33", "O 177 (In3Ga) 3.08 2.94 2.67 2.57 2.74 0.52", "O 171 (In3Ga) 3.27 2.32 -2.51 -2.38 -2.60 0.82", "O 147 (In4) 3.31 2.67 2.60 2.45 2.72 0.69", "O 155 (In4) 3.37 -1.68 -1.84 -1.72 -1.96 0.71", "In 27 (5 O) 3.39 -115 -77 -77 -82 0.86", "In 19 (6 O) 3.39 249 241 238 254 0.54", "In 16 (6 O) 3.42 258 259 255 270 0.15", "O 131 (In3Ga) 3.43 -2.70 -2.35 -2.24 -2.45 0.82", "In 26 (4 O) 3.55 219 214 210 227 0.22", "O 172 (In3Ga) 3.60 -2.98 -3.07 -2.94 -3.17 0.61", "O 166 (In2Ga) 3.63 4.13 4.51 4.06 4.84 0.15", "Ga 61 (5 O) 3.73 14.1 -13.3 -13.4 -13.8 0.89", "O 176 (In2Ga) 3.77 6.20 6.30 5.81 6.55 0.52", "In 6 (6 O) 3.87 127 90 89 93 0.78", "In 20 (6 O) 3.89 144 101 100 106 0.14", "O 108 (In2Ga2) 3.96 -0.89 0.91 0.91 0.90 0.05"]}, "run_times": ["r²SCAN ground state, with core levels and field gradients, in VASP, 2 runs (180 to 181 atoms): 496 to 983 s each on 16 vCPUs (AMD EPYC, Intel Xeon).", "LAK ground state, with core levels and field gradients, in VASP (181 atoms): 777 s on 16 vCPUs (Intel Xeon).", "HSE06 ground state, with core levels and field gradients, in VASP (181 atoms): 2,680 s on 16 vCPUs (AMD EPYC)."]}